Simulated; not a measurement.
{"title": "Co-reactant's ligand exchange, on α-cristobalite SiO₂(101) with 4.9 single silanols per nm²: first SiH₂(NMe₂)₂ binds at O–H and loses NMe₂ as HNMe₂; and in this step H₂O replaces the grafted group's NMe₂ with OH, releasing HNMe₂", "sort": "co-reactant's ligand exchange", "process": "Steps of this sort occur in a co-reactant's half-cycle of atomic layer deposition. These molecules and this surface are one of many combinations that were calculated for comparison, and need not be a working process.", "equation": "O–SiH₂(NMe₂)* + H₂O → O–SiH₂(OH)* + HNMe₂", "notation": "A star marks what is bound to the surface. The atoms before a grafted atom count the surface's hydrogens that its ligands have taken, and it may be bonded to more. NMe₂ is dimethylamido.", "surface": "α-cristobalite SiO₂(101) with 4.9 single silanols per nm², carrying the product of O–H* + SiH₂(NMe₂)₂ → O–SiH₂(NMe₂)* + HNMe₂. Its Si atom is bonded to one O of the face's own", "molecules": ["SiH₂(NMe₂)₂, bis(dimethylamino)silane", "H₂O, water", "HNMe₂, dimethylamine"], "series": [{"series": "on several surfaces: first SiH₂(NMe₂)₂ binds at X–H and loses NMe₂ as HNMe₂; and in this step H₂O replaces the grafted group's NMe₂ with OH, releasing HNMe₂", "what_changes": "the surface", "here": "α-cristobalite SiO₂(101) with 4.9 single silanols per nm²"}, {"series": "on α-cristobalite SiO₂(101) with 4.9 single silanols per nm²: first SiH₂L₂ binds at O–H and loses L as HL; and in this step H₂O replaces the grafted group's L with OH, releasing HL", "what_changes": "the ligand L", "here": "NMe₂"}, {"series": "on α-cristobalite SiO₂(101) with 4.9 single silanols per nm²: first a precursor of Si binds at O–H and loses NMe₂ as HNMe₂; and in this step H₂O replaces the grafted group's NMe₂ with OH, releasing HNMe₂", "what_changes": "the rest of the precursor", "here": "SiH₂(NMe₂)₂"}, {"series": "on α-cristobalite SiO₂(101) with 4.9 single silanols per nm²: first SiH₂(NMe₂)₂ binds at O–H and loses NMe₂ as HNMe₂; and in this step H₂O replaces the grafted group's L with OH, releasing HL", "what_changes": "which ligand L reacts", "here": "NMe₂"}, {"series": "on α-cristobalite SiO₂(101) with 4.9 single silanols per nm²: first SiH₂(NMe₂)₂ binds at O–H and loses NMe₂ as HNMe₂; and in this step HY replaces the grafted group's NMe₂ with Y, releasing HNMe₂", "what_changes": "the molecule HY", "here": "H₂O"}, {"series": "on α-cristobalite SiO₂(101) with 4.9 single silanols per nm²: first SiH₂(NMe₂)₂ binds at O–H and loses NMe₂ as HNMe₂; and in this step H₂O replaces the grafted group's NMe₂ with OH, releasing HNMe₂, with or without a helper, whose own adsorption counts in energies from the gas", "what_changes": "the helping molecule", "here": "none"}], "method": {"slab": "The slab was cut from the bulk crystal, with two sheets of tetrahedra. Its lowest layers are held at the bulk's places, and their cut bonds are capped with H. Its top was annealed with the learned potential PET-MAD-S 1.6, and r²SCAN+rVV10 then chose among several forms. The cell has r²SCAN+rVV10's own lattice constants. For this record DFT relaxed all but the 40 held atoms of the slab's 123 (Si₃₃C₂H₂₃NO₆₄), in a periodic cell of 12.86 by 12.86 Å at 99° (1.63 nm²) that is 25 Å high. Any DFT that went into making the slab beforehand, as for its lattice constants, was done in our DFT code, another plane-wave PAW code.", "dft": "Plane-wave PAW DFT in VASP 6.6.1, with a cutoff of 500 eV, the Γ point alone, Gaussian smearing of 0.01 eV and a dipole correction. Each gas is one molecule in a box, at the same cutoff. The PAW datasets are VASP's C_GW_new, H_GW, N_GW_new, O_GW_new and Si, whose projectors are applied in real space on slabs. Structures were converged on r²SCAN+rVV10's own forces, to 0.03 eV/Å unless a doubt says otherwise, by our optimiser, in which a learned potential only chooses the next point. Each energy is then a single point from a fresh start, with its total moment held at a whole number. Where a closed shell on a slab had orbitals that polarise easily, or a narrow gap, a start with opposed moments was tried too, and a triplet if that won, if the gap was narrow or, in r²SCAN+rVV10, if one atom had filled and empty levels close together. A molecule with a small gap was tried at other total moments. Other methods began from r²SCAN+rVV10's moments, and on a slab kept an open shell's total. The lowest state is given, and that search can miss a lower one. The values in HSE06-D3(BJ), rev-vdW-DF2 and RPBE are such single points on r²SCAN+rVV10's structures, and not those methods' own minima or saddles. RPBE has no dispersion term, so can put a state that dispersion binds, as it does a large adsorbed molecule, far too high. Short launches in RPBE start each run, seed its spins, and print the charges of r²SCAN+rVV10's orbitals, which they then hold still. Their energies and forces, of which VASP can warn, aren't used.", "search": "Paths were searched with the potential PET-MAD (PET-MAD-S 1.6, learned from r²SCAN without spin), with D3(BJ) added. From 3 choices of reacting atoms it relaxed 202 poses with the bonds half made, tried to climb from 24 of them to saddles, and drove the bonds from 20 other starts, and found 42 paths, repeats included. The choices were of these sorts: at the grafted Si, with the molecule's hydrogen going straight to the NMe₂; at the grafted Si, with the molecule's proton passed on by an OH bonded to one Si. A second learned potential made 138 further searches for saddles and relaxed 200 poses of the adsorbed gas. The path that is given began as the second potential's proposal. 7 of the lowest paths were then tried in DFT. The record gives one that runs downhill from the gas if there is one, and otherwise the lowest, preferring those without side reactions. Each saddle has a negative curvature in DFT, and was followed down on both sides. A lower path, or another reaction altogether, may exist. Any barrier between the gas and the path's start wasn't searched for in DFT.", "clusters": "A value “on a cluster” is the slab's in HSE06-D3(BJ), plus the named method's less HSE06-D3(BJ)'s on C2H15NO3Si2, which is cut from each structure around the reacting atoms, with H on its 4 cut bonds. A gas is its own cluster. Those runs are PySCF's, all-electron and scalar-relativistic (X2C), with density fitting and no counterpoise correction. The functionals are in x2c-TZVPPall with added diffuse functions, and the VV10 and rVV10 terms are evaluated on densities that were converged without them. CCSD(T) is on restricted Hartree–Fock orbitals in x2c-TZVPPall, with a frozen core, and without the empty natural orbitals that MP2 and HSE06 hardly fill. MP2 adds those orbitals and the step to x2c-QZVPPall with diffuse functions, without extrapolating. Whatever the cluster leaves out, such as most of a molecule's binding by dispersion, stays the hybrid's. As a test of the cut, the change from r²SCAN+rVV10 to HSE06-D3(BJ) in the barrier differs by 0.00 eV between cluster and slab, or 1% of that value. In six other cases, ωB97M-V's values on a cluster lay a mean 0.07 eV (6%) from its values on the whole slab in our DFT code, mostly binding more, and 0.19 eV (25%) for one adsorption.", "zero_point_terms": "They are harmonic, from the vibrations of 19 atoms at and around the reacting bonds, with all the others held. Each is for r²SCAN+rVV10's own states, and needn't suit a method whose value is between others. DFT's are from central differences of 0.03 Å, which soften the turning of an X–H, so that a free H₂'s or HF's reads up to about 200i cm⁻¹. "}, "known_errors": ["This sort of step missed our check against measurements. Against 4 measured apparent activation energies, of silanes with silica's OH and of water with Al–CH₃, with zero-point terms added, r²SCAN+rVV10 was off by 0.27 eV on average (31% of their mean size), and too low in 2. On the same structures the error was 0.26 eV (30%) in HSE06-D3(BJ), 0.28 eV (33%) in rev-vdW-DF2, 0.48 eV (56%) in RPBE. Of 5 differences over 0.3 eV between those cases, r²SCAN+rVV10 had the right sign in 3, and was off by 0.45 eV (55%) on average. One reference was measured in supercritical CO₂, and one is our slope through two measured rates. No barrier of a metal precursor, or on a nitride, was checked. As a rough test of energies, one molecule's ligand exchanges in r²SCAN+rVV10 released this share of a whole cycle's measured heat, which includes the film's condensation: 72% for Al₂O₃. These checks, and any counts of repeated searches, are from calculations in our DFT code, another code. On our DFT code's structures for 81 cases, VASP's barriers and energies differed from that code's by a mean 0.016 eV in r²SCAN+rVV10 (1.4% of their mean size), by 0.009 eV or less in HSE06-D3(BJ) and RPBE (under 1%), and by 0.031 eV in rev-vdW-DF2 (3%). In the 38 quickest of 64 cases that were repeated whole, r²SCAN+rVV10's values differed by a median 0.013 eV (1%). But three of those searches ended with another path or site, and had values up to fourfold, or 1.5 eV, apart.", "In 97 random steps of this kind, searched with one potential, a second search with twice the tries found a path more than 0.1 eV lower, or one with no barrier, in 16, where barriers averaged 0.9 eV. Three slower ones hadn't ended, and neither search can find a mechanism that wasn't among its routes.", "In our DFT code, a finer k-mesh moved barriers and reaction energies by under 0.01 eV on average (under 1%), and by 0.17 eV at most.", "Energies are electronic ones, extrapolated to no smearing, with no zero-point, thermal or entropy terms and no spin–orbit coupling. They hold for this slab and coverage, and the slab's size wasn't varied for this case."], "reacting_bonds": {"site_and_mechanism": "at the grafted Si, with the molecule's proton passed on by an OH bonded to one Si", "bonds_to_form": ["Si112–O124", "H125–O98", "H102–N116"], "bonds_to_break": ["O124–H125", "O98–H102"], "bonds_free_to_break_or_stay": ["Si112–N116"]}, "outcome": "One saddle was found on the path. The path's largest rise is from the path's end to the products apart.", "values": [{"quantity": "barrier", "definition": "The energy of the saddle less that of the adsorbed complex. The path itself starts 0.20 eV above the latter, and no barrier between those two was calculated.", "eV": {"r²SCAN+rVV10": 0.55, "CCSD(T) on a cluster": 0.75, "HSE06-D3(BJ)": 0.69, "rev-vdW-DF2": 0.55, "RPBE": 0.82, "ωB97M-V on a cluster": 0.71}, "agreement": "The slab's 3 methods with dispersion span 0.14 eV, or 25% of r²SCAN+rVV10's value.", "zero_point_term_to_add_eV": {"r²SCAN+rVV10": 0.01}}, {"quantity": "saddle's energy from the gas", "definition": "The energy of the saddle less that of the reactants apart. It's negative where the saddle lies below the gas's level.", "eV": {"r²SCAN+rVV10": -0.16, "CCSD(T) on a cluster": 0.06, "HSE06-D3(BJ)": -0.01, "rev-vdW-DF2": -0.1, "RPBE": 0.45, "ωB97M-V on a cluster": 0.01}, "agreement": "The slab's 3 methods with dispersion agree on the sign, and span 0.15 eV, or 94% of r²SCAN+rVV10's value. RPBE, without dispersion, has the opposite sign to r²SCAN+rVV10. CCSD(T) on a cluster has the opposite sign to r²SCAN+rVV10.", "zero_point_term_to_add_eV": {"r²SCAN+rVV10": 0.12}}, {"quantity": "reverse barrier", "definition": "The energy of the saddle less that of the path's end.", "eV": {"r²SCAN+rVV10": 0.64, "CCSD(T) on a cluster": 0.79, "HSE06-D3(BJ)": 0.69, "rev-vdW-DF2": 0.54, "RPBE": 0.74, "ωB97M-V on a cluster": 0.78}, "agreement": "The slab's 3 methods with dispersion span 0.15 eV, or 23% of r²SCAN+rVV10's value.", "zero_point_term_to_add_eV": {"r²SCAN+rVV10": -0.1}}, {"quantity": "largest rise", "definition": "Each method's own largest rise from one state to a later one, between the reactants and the products, among the states that it calculated. In r²SCAN+rVV10 it's from the path's end to the products apart.", "eV": {"r²SCAN+rVV10": 0.72, "CCSD(T) on a cluster": 0.75, "HSE06-D3(BJ)": 0.69, "rev-vdW-DF2": 0.66, "RPBE": 0.82, "ωB97M-V on a cluster": 0.71}, "agreement": "The slab's 3 methods with dispersion span 0.06 eV, or 8% of r²SCAN+rVV10's value.", "zero_point_term_to_add_eV": {"r²SCAN+rVV10": -0.13}}, {"quantity": "adsorption energy", "definition": "The energy of the adsorbed complex less that of the reactants apart. It's negative where the gas binds, before it reacts. Only places near the reacting sites were searched.", "eV": {"r²SCAN+rVV10": -0.71, "CCSD(T) on a cluster": -0.69, "HSE06-D3(BJ)": -0.69, "rev-vdW-DF2": -0.65, "RPBE": -0.37, "ωB97M-V on a cluster": -0.69}, "agreement": "The slab's 3 methods with dispersion agree on the sign, and span 0.06 eV, or 8% of r²SCAN+rVV10's value. RPBE, without dispersion, has the same sign as r²SCAN+rVV10.", "zero_point_term_to_add_eV": {"r²SCAN+rVV10": 0.11}}, {"quantity": "reaction energy", "definition": "The energy of the products apart less that of the reactants apart. It's negative where the step releases energy. The surface after was relaxed from this path's end, and may not be in its lowest form.", "eV": {"r²SCAN+rVV10": -0.08, "CCSD(T) on a cluster": -0.05, "HSE06-D3(BJ)": -0.02, "rev-vdW-DF2": 0.01, "RPBE": -0.25, "ωB97M-V on a cluster": -0.07}, "agreement": "The slab's 3 methods with dispersion lie on both sides of zero, and span 0.09 eV. RPBE, without dispersion, has the same sign as r²SCAN+rVV10.", "zero_point_term_to_add_eV": {"r²SCAN+rVV10": 0.09}}, {"quantity": "reaction energy to the lowest product found", "definition": "The same equation's energy, to the lowest product of a separate search over sites and conformers, which a learned potential proposed and DFT relaxed. No path to that product was calculated. This case's series take this value. Its route or site, before it relaxed: at the grafted Si, with the molecule's hydrogen going straight to the NMe₂. In it Si112 is bonded to H114, H113, O105 and O124; O124 is bonded to H126 and Si112.", "eV": {"r²SCAN+rVV10": -0.47, "HSE06-D3(BJ)": -0.42, "rev-vdW-DF2": -0.38, "RPBE": -0.67}, "agreement": "The slab's 3 methods with dispersion agree on the sign, and span 0.09 eV, or 19% of r²SCAN+rVV10's value. RPBE, without dispersion, has the same sign as r²SCAN+rVV10."}, {"quantity": "reaction energy before anything leaves", "definition": "The energy of the path's end less that of the reactants apart.", "eV": {"r²SCAN+rVV10": -0.8, "CCSD(T) on a cluster": -0.73, "HSE06-D3(BJ)": -0.7, "rev-vdW-DF2": -0.64, "RPBE": -0.29, "ωB97M-V on a cluster": -0.77}, "agreement": "The slab's 3 methods with dispersion agree on the sign, and span 0.16 eV, or 20% of r²SCAN+rVV10's value. RPBE, without dispersion, has the same sign as r²SCAN+rVV10.", "zero_point_term_to_add_eV": {"r²SCAN+rVV10": 0.22}}, {"quantity": "desorption energy of what leaves", "definition": "The energy of the products apart less that of the path's end. It includes the surface's relaxation afterwards, and no barrier to it was searched for.", "eV": {"r²SCAN+rVV10": 0.72, "CCSD(T) on a cluster": 0.68, "HSE06-D3(BJ)": 0.68, "rev-vdW-DF2": 0.66, "RPBE": 0.04, "ωB97M-V on a cluster": 0.7}, "agreement": "The slab's 3 methods with dispersion agree on the sign, and span 0.06 eV, or 8% of r²SCAN+rVV10's value. RPBE, without dispersion, has the same sign as r²SCAN+rVV10.", "zero_point_term_to_add_eV": {"r²SCAN+rVV10": -0.13}}], "rate_constants": {"about": "log₁₀ of rates in s⁻¹ over one saddle at one site, by harmonic transition-state theory. Each takes its method's energies, and r²SCAN+rVV10's quantum vibrations of the atoms that the zero-point terms cover, with those under 50 cm⁻¹ raised to that. The spread is that of the methods with dispersion. It isn't the whole error, since tunnelling, other paths, anharmonic motion and the other atoms' entropy are left out. None is given where a barrier is too low for the theory, or from a molecule that the method binds by under 3kT. They haven't been checked against measurements, and aren't rates of growth or etching.", "tables": [{"of": "From the gas over the saddle. It's for a free site and an ideal gas at 1 Torr, and holds while adsorbed molecules mostly desorb again. None is given where they would mostly fill the site.", "rates": [{"celsius": 100, "log10_per_second": {"r²SCAN+rVV10": 2.1, "CCSD(T) on a cluster": -1.0, "HSE06-D3(BJ)": 0.0, "rev-vdW-DF2": 1.3, "RPBE": -6.2, "ωB97M-V on a cluster": -0.3}, "spread_in_decades": 3.1}, {"celsius": 200, "log10_per_second": {"r²SCAN+rVV10": 1.8, "CCSD(T) on a cluster": -0.6, "HSE06-D3(BJ)": 0.1, "rev-vdW-DF2": 1.2, "RPBE": -4.7, "ωB97M-V on a cluster": -0.1}, "spread_in_decades": 2.4}, {"celsius": 300, "log10_per_second": {"r²SCAN+rVV10": 1.6, "CCSD(T) on a cluster": -0.4, "HSE06-D3(BJ)": 0.2, "rev-vdW-DF2": 1.1, "RPBE": -3.8, "ωB97M-V on a cluster": 0.1}, "spread_in_decades": 2.0}, {"celsius": 400, "log10_per_second": {"r²SCAN+rVV10": 1.5, "CCSD(T) on a cluster": -0.2, "HSE06-D3(BJ)": 0.3, "rev-vdW-DF2": 1.0, "RPBE": -3.1, "ωB97M-V on a cluster": 0.2}, "spread_in_decades": 1.7}]}, {"of": "From the adsorbed complex over the saddle. The molecule can desorb instead, so this doesn't rank gases by how readily they react. Another stretch of the step rises by more than this barrier, so the whole step can be slower.", "rates": [{"celsius": 100, "log10_per_second": {"r²SCAN+rVV10": 4.2, "CCSD(T) on a cluster": 1.5, "HSE06-D3(BJ)": 2.4, "rev-vdW-DF2": 4.2, "RPBE": 0.6, "ωB97M-V on a cluster": 2.1}, "spread_in_decades": 2.7}, {"celsius": 200, "log10_per_second": {"r²SCAN+rVV10": 5.7, "CCSD(T) on a cluster": 3.6, "HSE06-D3(BJ)": 4.3, "rev-vdW-DF2": 5.7, "RPBE": 2.8, "ωB97M-V on a cluster": 4.0}, "spread_in_decades": 2.1}, {"celsius": 300, "log10_per_second": {"r²SCAN+rVV10": 6.7, "CCSD(T) on a cluster": 4.9, "HSE06-D3(BJ)": 5.5, "rev-vdW-DF2": 6.7, "RPBE": 4.3, "ωB97M-V on a cluster": 5.3}, "spread_in_decades": 1.8}, {"celsius": 400, "log10_per_second": {"r²SCAN+rVV10": 7.3, "CCSD(T) on a cluster": 5.8, "HSE06-D3(BJ)": 6.3, "rev-vdW-DF2": 7.3, "RPBE": 5.3, "ωB97M-V on a cluster": 6.2}, "spread_in_decades": 1.5}]}, {"of": "Backwards from the path's end over the saddle. The molecule can desorb instead, so this doesn't rank gases by how readily they react.", "rates": [{"celsius": 100, "log10_per_second": {"r²SCAN+rVV10": 4.9, "CCSD(T) on a cluster": 2.8, "HSE06-D3(BJ)": 4.2, "rev-vdW-DF2": 6.2, "RPBE": null, "ωB97M-V on a cluster": 3.0}, "spread_in_decades": 3.4}, {"celsius": 200, "log10_per_second": {"r²SCAN+rVV10": 6.4, "CCSD(T) on a cluster": 4.8, "HSE06-D3(BJ)": 5.9, "rev-vdW-DF2": 7.5, "RPBE": null, "ωB97M-V on a cluster": 4.9}, "spread_in_decades": 2.7}, {"celsius": 300, "log10_per_second": {"r²SCAN+rVV10": 7.4, "CCSD(T) on a cluster": 6.1, "HSE06-D3(BJ)": 7.0, "rev-vdW-DF2": 8.3, "RPBE": null, "ωB97M-V on a cluster": 6.2}, "spread_in_decades": 2.2}, {"celsius": 400, "log10_per_second": {"r²SCAN+rVV10": 8.1, "CCSD(T) on a cluster": 7.0, "HSE06-D3(BJ)": 7.7, "rev-vdW-DF2": 8.9, "RPBE": null, "ωB97M-V on a cluster": 7.1}, "spread_in_decades": 1.9}]}]}, "notes": ["HSE06-D3(BJ)'s exact exchange is on VASP's coarser grid (PRECFOCK = Fast). "], "states": {"about": "All of these are r²SCAN+rVV10's, unless a key names another method. An atom's number is its place in the cell, and a bonded neighbour is any atom within about 1.3 times the sum of the covalent radii, which at a saddle can be a mere contact. Energies count from the surface before the step, with any arriving gas far away. An imaginary wavenumber is from DFT's curvature along a direction that the optimiser's model gave, so its size is roughly a lower limit. Stiff vibrations are the harmonic ones above 1300 cm⁻¹, of the atoms around the reacting bonds alone. A slab's gap and edges are those of the whole thin slab at its k-points, surface states and underside included, so they aren't the material's own. Where a molecule has no bound empty level, its LUMO is a state of its box. The dipole is the whole cell's, and is positive where its positive end is on top. Bader's charges are from VASP's smooth valence density, in basins that critic2 found, and in tests lay up to 0.23 e from those of our DFT code (about 6% of Si's, and 10% of H's). ", "in_order": [{"state": "the surface before the step", "is": "a minimum", "lengths_Å": {"H102–N116": 1.63, "O98–H102": 1.02, "Si112–N116": 1.74}, "bonded_neighbours_Å": {"O98": "H102 1.02, Si74 1.62", "H102": "O98 1.02", "Si112": "H114 1.48, H113 1.48, O105 1.63, N116 1.74", "N116": "C115 1.47, C117 1.47, Si112 1.74"}, "bader_charges_e": {"O98": -1.51, "H102": 0.65, "Si112": 2.9, "N116": -1.51}, "gap_eV": {"r²SCAN+rVV10": 5.31, "HSE06-D3(BJ)": 6.14}, "band_edges_from_the_vacuum_eV": {"r²SCAN+rVV10": {"highest_filled": -6.42, "lowest_empty": -1.11}, "HSE06-D3(BJ)": {"highest_filled": -7.1, "lowest_empty": -0.96}}, "dipole_e_Å": 0.34}, {"state": "the arriving gas", "is": "a molecule of H₂O", "lengths_Å": {"O124–H125": 0.96}, "stiff_vibrations_per_cm": [1629, 3778, 3882], "bonded_neighbours_Å": {"O124": "H125 0.96, H126 0.96", "H125": "O124 0.96"}, "bader_charges_e": {"O124": -1.25, "H125": 0.62}, "homo_lumo_gap_eV": {"r²SCAN+rVV10": 7.19, "HSE06-D3(BJ)": 7.95}}, {"state": "the adsorbed complex", "is": "a minimum off the path, the lowest that was found with the gas whole, which may lie at another site", "energy_eV": -0.71, "lengths_Å": {"O124–H125": 0.96, "O124–H104": 1.77, "H126–O106": 1.78}, "bonded_neighbours_Å": {"H104": "O100 0.97", "O106": "H109 0.97, Si82 1.64", "O124": "H125 0.96, H126 0.98", "H125": "O124 0.96", "H126": "O124 0.98"}, "bader_charges_e": {"H104": 0.69, "O106": -1.49, "O124": -1.32, "H125": 0.66, "H126": 0.69, "sum over the atoms from the gas": 0.02}, "gap_eV": {"r²SCAN+rVV10": 5.31, "HSE06-D3(BJ)": 6.0}, "dipole_e_Å": 0.65}, {"state": "the path's start", "is": "a minimum", "energy_eV": -0.5, "lengths_Å": {"Si112–O124": 3.25, "H125–O98": 1.78, "H102–N116": 1.67, "O124–H125": 0.98, "O98–H102": 1.02, "Si112–N116": 1.75}}, {"state": "the saddle", "is": "a saddle", "energy_eV": -0.16, "lengths_Å": {"Si112–O124": 2.21, "H125–O98": 1.24, "H102–N116": 1.06, "O124–H125": 1.17, "O98–H102": 1.61, "Si112–N116": 1.87}, "angles_deg": {"H125–O124–Si112": 105, "N116–Si112–O124": 79, "O124–H125–O98": 167, "H102–O98–H125": 74, "O98–H102–N116": 165, "Si112–N116–H102": 108}, "imaginary_wavenumber_per_cm": 229, "bonded_neighbours_Å": {"O98": "H125 1.24, Si74 1.59", "H102": "N116 1.06", "Si112": "H114 1.47, H113 1.50, O105 1.63, O124 2.21, N116 1.87", "N116": "H102 1.06, C117 1.49, C115 1.49, Si112 1.87", "O124": "H126 0.97, H125 1.17, Si112 2.21", "H125": "O124 1.17, O98 1.24"}, "bader_charges_e": {"O98": -1.52, "H102": 0.55, "Si112": 2.9, "N116": -1.41, "O124": -1.35, "H125": 0.66}, "gap_eV": {"r²SCAN+rVV10": 5.95, "HSE06-D3(BJ)": 6.79}, "dipole_e_Å": 0.54}, {"state": "the path's end", "is": "a minimum", "energy_eV": -0.8, "lengths_Å": {"Si112–O124": 1.71, "H125–O98": 0.98, "H102–N116": 1.02, "O124–H125": 1.73, "O98–H102": 2.29, "Si112–N116": 2.13}, "bonded_neighbours_Å": {"O98": "H125 0.98, Si74 1.62", "H102": "N116 1.02", "Si112": "H113 1.48, H114 1.48, O105 1.70, O124 1.71, N116 2.13", "N116": "H102 1.02, C115 1.47, C117 1.47, Si112 2.13", "O124": "H126 0.97, Si112 1.71", "H125": "O98 0.98"}, "bader_charges_e": {"O98": -1.51, "H102": 0.46, "Si112": 2.92, "N116": -1.26, "O124": -1.46, "H125": 0.68}, "gap_eV": {"r²SCAN+rVV10": 5.98, "HSE06-D3(BJ)": 6.82}, "dipole_e_Å": 0.57}, {"state": "the surface after the step", "is": "a minimum", "lengths_Å": {"Si112–O124": 1.67, "H125–O98": 0.97, "O124–H125": 1.87}, "stiff_vibrations_per_cm": [2256, 2286, 3501, 3614], "bonded_neighbours_Å": {"O98": "H125 0.97, Si74 1.61", "Si112": "H113 1.47, H114 1.47, O105 1.63, O124 1.67", "O124": "H126 0.98, Si112 1.67", "H125": "O98 0.97"}, "bader_charges_e": {"O98": -1.57, "Si112": 2.92, "O124": -1.49, "H125": 0.75}, "gap_eV": {"r²SCAN+rVV10": 6.65, "HSE06-D3(BJ)": 7.67}, "band_edges_from_the_vacuum_eV": {"r²SCAN+rVV10": {"highest_filled": -8.09, "lowest_empty": -1.44}, "HSE06-D3(BJ)": {"highest_filled": -8.92, "lowest_empty": -1.25}}, "dipole_e_Å": 0.01}, {"state": "the leaving gas", "is": "a molecule of C₂H₇N", "lengths_Å": {"H102–N116": 1.01}, "bonded_neighbours_Å": {"H102": "N116 1.01", "N116": "H102 1.01, C117 1.45, C115 1.45"}, "bader_charges_e": {"H102": 0.39, "N116": -1.14}, "homo_lumo_gap_eV": {"r²SCAN+rVV10": 5.13, "HSE06-D3(BJ)": 5.61}}]}, "structures": {"about": "Positions in Å of the reacting groups and the atoms that hold them, with the vacuum along +z. The slab is periodic in its plane, so two bonded atoms may be printed a cell apart. The minima and saddles are r²SCAN+rVV10's.", "the path's start": "Si74 1.21 10.62 12.44; O98 1.43 11.20 13.94; H102 2.07 10.74 14.59; O105 4.82 11.59 14.19; Si112 4.62 10.92 15.66; H113 5.63 9.85 15.82; H114 4.80 11.98 16.68; C115 2.22 10.79 16.99; N116 3.01 10.26 15.87; C117 2.82 8.80 15.76; H118 2.37 11.86 17.10; H119 1.16 10.61 16.80; H120 2.48 10.29 17.94; H121 1.77 8.59 15.53; H122 3.45 8.39 14.97; H123 3.07 8.29 16.70; O124 2.54 13.38 15.20; H125 2.15 12.65 14.66; H126 3.33 13.63 14.71", "the saddle": "Si74 1.19 10.61 12.43; O98 1.23 11.22 13.90; H102 2.09 10.64 15.13; O105 4.86 11.65 14.23; Si112 4.22 11.60 15.73; H113 5.16 10.62 16.37; H114 4.29 12.76 16.64; C115 1.93 10.99 17.15; N116 2.71 10.52 15.98; C117 3.01 9.07 16.08; H118 1.65 12.03 17.00; H119 1.04 10.37 17.26; H120 2.55 10.90 18.06; H121 2.07 8.52 16.09; H122 3.61 8.76 15.22; H123 3.57 8.87 16.99; O124 2.63 12.89 14.90; H125 1.92 12.16 14.32; H126 3.13 13.32 14.20", "the path's end": "Si74 1.13 10.54 12.39; O98 0.89 11.11 13.89; H102 1.34 10.85 16.13; O105 4.99 11.77 14.31; Si112 3.76 11.41 15.42; H113 3.41 10.07 14.90; H114 4.53 11.56 16.67; C115 1.85 12.03 17.72; N116 2.14 10.97 16.75; C117 2.41 9.69 17.41; H118 1.59 12.95 17.20; H119 1.04 11.75 18.40; H120 2.76 12.22 18.31; H121 1.61 9.42 18.11; H122 2.52 8.91 16.66; H123 3.35 9.78 17.96; O124 2.75 12.72 14.98; H125 1.50 11.81 14.21; H126 3.19 13.17 14.23"}, "run_times": ["search for the lowest product with the learned potential PET-MAD and D3(BJ), 2 runs (126 to 133 atoms): 454 to 674 s each on 16 vCPUs (AMD EPYC, Intel Xeon).", "first guesses at the step's saddles with the learned potential PET-MAD and D3(BJ), 2 runs (126 to 133 atoms): 504 to 789 s each on 16 vCPUs (AMD EPYC).", "relaxations with a learned potential, and not DFT, 3 runs (116 to 126 atoms): 39 to 59 s each on one shared H100.", "checks of the proposed structures with the learned potential PET-MAD and D3(BJ), 3 runs (126 to 133 atoms): 62 to 280 s each on 8 vCPUs (AMD EPYC).", "search for the step's paths with the learned potential PET-MAD and D3(BJ) (126 atoms): 4,461 s on 16 vCPUs (AMD EPYC).", "searches for saddles and their ends with a learned potential, and not DFT, 3 runs (126 atoms): 12 to 141 s each on one shared H100.", "single points of a molecule or a capped cluster in HSE06-D3(BJ), ωB97M-V, r²SCAN+rVV10, in a triple-zeta basis, in PySCF, 7 runs (3 to 23 atoms): 15 to 185 s each on 8 vCPUs (AMD EPYC).", "CCSD(T) of a molecule or a capped cluster in a triple-zeta basis, with MP2 in a quadruple-zeta one, in PySCF, 4 runs (20 to 23 atoms): 215 to 617 s each on 16 vCPUs (AMD EPYC, Intel Xeon).", "CCSD(T) of a molecule or a capped cluster in a triple-zeta basis, with MP2 in a quadruple-zeta one, in PySCF, 3 runs (3 to 13 atoms): 9 to 85 s each on 8 vCPUs (AMD EPYC)."]}